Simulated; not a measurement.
{"formula": "Nb6ZnIn", "space_group": "Cmmm", "property": "plasma frequency and Fermi velocity", "method": {"name": "r²SCAN", "program": "The DFT code and BoltzTraP2 26.3.1", "known_error": "In our tests on 28 metals, its plasma frequencies missed the measured ones by 13% in the median and were mostly too high, most of all in the magnets Fe and FeSn, at 1.7 and 2.6 times the measured."}, "notes": ["BoltzTraP2 interpolated the bands from 1700 irreducible k-points. The sums over the Fermi surface are at 300 K, without spin–orbit coupling. The plasma frequency is Drude's, unscreened. All electrons are taken to have one mean free path λ, which isn't calculated. Correlations that make electrons heavier are left out."], "structure": {"cell": {"a": 7.217, "b": 8.925, "c": 4.433}, "sites": [["Nb", "4e", 0.25, 0.25, 0], ["Nb", "4h", 0.2358, 0, 0.5], ["Nb", "4j", 0, 0.2519, 0.5], ["Zn", "2a", 0, 0, 0], ["In", "2b", 0.5, 0, 0]], "relaxed_in": "r²SCAN", "starting_structure": "a calculated one from the Alexandria database"}, "values": {"plasma_frequency_eV": 4.24, "rms_fermi_velocity_1e5_m_per_s": 4.53, "resistivity_times_mean_free_path_1e-16_ohm_m2": 13.2, "lowest_plasma_frequency_eV": 3.72, "highest_plasma_frequency_eV": 5.01, "resistivity_times_mean_free_path_along_best_axis_1e-16_ohm_m2": 9.57, "resistivity_times_mean_free_path_along_worst_axis_1e-16_ohm_m2": 16.8}, "ground_state": {"method": "r²SCAN", "program": "dft", "energy_above_hull_meV_per_atom": 49, "magnetic_order": "none"}, "notes_on_the_results": {"notes": ["The plasma frequency is 5.01 eV along a, 3.87 along b and 3.72 along c, with a root mean square of 4.24. On their own k-mesh, these sums have 0.60 states per eV and atom at the Fermi level.", "The resistivity times λ is 9.57 × 10⁻¹⁶ Ω m² along a, 15.8 along b and 16.8 along c, with a harmonic mean of 13.2."]}, "run_times": {"this_property": ["r²SCAN single point with band energies (8 atoms, 336 k-points, bands at 97 k-points): 18 s on 4 vCPUs (AMD EPYC).", "r²SCAN single point with band energies, 6 runs (8 atoms, 336 k-points): from 9 s (bands at 250 k-points) to 26 s (bands at 1,700 k-points) on 16 vCPUs (AMD EPYC), summing to 90 s.", "BoltzTraP2, band interpolation and Boltzmann transport, 4 runs (8 atoms, 9 bands): from 4 s (97 irreducible k-points) to 14 s (1,700 irreducible k-points) on 4 vCPUs, summing to 27 s.", "Together these used 27 vCPU-minutes."]}}